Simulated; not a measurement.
{"formula": "SrCa8As6", "space_group": "R-3", "property": "point defect", "of": {"defect": "La on Ca's site", "site": ["Ca", "6c", 0, 0, 0.333]}, "method": {"name": "DD-RSH-CAM supercell at one k-point, with the atoms held where r²SCAN+rVV10 left them after a search in PBEsol, and corrected for its size", "program": "VASP 6.6.1, with our DFT code for the band gap and the permittivities, and pydefect 0.10.1 for the correction", "known_error": "Seventeen donors' levels were 0.19 eV from measured ones on average, but the six deeper than 0.1 eV were 0.4 off and the worst 1.7."}, "notes": ["Charges from +1 to −1 were calculated, in a supercell of 60 atoms whose images lie 12.0 Å apart. There, at one mean-value k-point, away from Γ, VASP relaxed twelve defect structures with PBEsol, and then, with r²SCAN+rVV10, the best at each charge that the defect held. A relaxation stops, often at its first step in the second functional, once it is predicted to gain under 4 meV more in the first or 8 meV in the second, and that gain is counted. One that runs out of steps may have up to 50 meV left. The size correction (after Kumagai and Oba) uses a static permittivity of 12.7 to 16.7 by axis. Of two sites it is on the one that is lowest at a charge of +1, by 0.41 eV in PBEsol. Its other charges were started only there, and on another site its levels may differ.", "VASP then ran DD-RSH-CAM on three of the defect's structures and on the perfect cell, with the atoms held. Those are the states that were stable in r²SCAN or might become so, with any other spin that lay lowest in PBEsol but that neither of the two could hold, and the hybrid hasn't tested any other charge. The valence-band top is the perfect cell's highest level, moved by r²SCAN's step from its k-point to the true top, and the gap of 2.3 eV is DD-RSH-CAM's by our DFT code. DD-RSH-CAM's share of exact exchange falls from 100% at short range to 15% at long range, which is the inverse of the crystal's electronic permittivity, and is half way between at 0.4 Å.", "Each charge's spin was chosen at a k-point that splits degenerate levels, and in PBEsol unless another came close there, so a higher one may be the true one. Only the nearest neighbours are listed, so longer bonds may be left out.", "The remaining notes are on the crystal's structure and ground state.", "The gap in r²SCAN+rVV10 is typically 20 to 30% too narrow, by our tests."], "caution": "Some of these results are doubtful; see the notes after them.", "structure": {"cell": {"a": 8.282, "c": 21.805}, "sites": [["Sr", "3a", 0, 0, 0], ["Ca", "6c", 0, 0, 0.333], ["Ca", "18f", 0.0006, 0.335, 0.7816], ["As", "18f", 0.0008, 0.3375, 0.9224]], "relaxed_in": "r²SCAN+rVV10", "starting_structure": "a calculated one from the Alexandria database"}, "values": {"host_band_gap_eV": 2.33, "stable_charges": null, "transition_levels": [{"charges": "+1/0", "above_valence_band_eV": null, "below_conduction_band_eV": null}]}, "ground_state": {"method": "r²SCAN+rVV10", "program": "our DFT code", "energy_above_hull_meV_per_atom": 20, "magnetic_order": "none"}, "notes_on_the_results": {"notes": ["The study in r²SCAN has these doubts. At a charge of 0 the electron settles on La, whose empty 4f levels r²SCAN puts too low, so that charge's energy and levels aren't settled. The hybrid ran only on its structures, so a level beside a charge of 0 isn't settled here either.", "A carrier that is widely spread in r²SCAN isn't shown to be localised in the hybrid. In so small a cell its exchange with itself and the size correction then make its level too deep, so that isn't settled.", "A charge of −1 isn't counted, since its last carriers may belong to the host, and stay near the defect only in so small a cell. But it may be a real state of the defect.", "As the Fermi level rises through the gap, the defect's charge seems to go from +1 to 0, then −1. (+1/0) isn't settled, and came out 1.96 eV above the valence-band top and 0.37 eV below the conduction-band bottom. (0/−1) isn't settled, and came out 2.17 eV above the valence-band top and 0.16 eV below the conduction-band bottom.", "Counting from the valence-band top, the study from r²SCAN+rVV10's energies, in HSE06's gap of 2.0 eV, has (+1/0) at 1.89 eV. That puts (+1/0) 0.16 eV below HSE06's conduction-band bottom. Not all of that study's levels are settled.", "At a charge of +1, it has 6 As at 3.17 Å and 6 Ca at 3.82 Å, where Ca had 6 As at 3.22 Å and 6 Ca at 3.73 Å. At a charge of 0, with one unpaired electron and 43% of the atoms' spin on one La, it has 6 As at 3.17 to 3.20 Å and 6 Ca at 3.82 Å, where Ca had 6 As at 3.22 Å and 6 Ca at 3.73 Å. At a charge of −1, with two unpaired electrons and 39% of the atoms' spin on one La, it has 6 As at 3.21 Å and 6 Ca at 3.82 Å, where Ca had 6 As at 3.22 Å and 6 Ca at 3.73 Å.", "Where La has a partly filled d or f shell, its levels are less sure, since its structures and spins come from semilocal functionals, and a hybrid too can misplace such a shell. At a charge of −1 the extra electrons spread widely from each of the search's usual starting structures that settled in PBEsol, whose conduction band lies too low. So four distorted starting structures were relaxed again at a k-point where that band lies 0.08 eV higher. None gave a settled structure with those electrons localised in the gap. A DX centre isn't ruled out."]}, "run_times": {"this_property": ["Our DFT code, r²SCAN DFPT permittivity and Born charges with their ground state (15 atoms, 50 k-points, further k-points of its own for the field's response): 25 s on 16 vCPUs (AMD EPYC).", "Our DFT code, RPA@r²SCAN dielectric matrix at one q-point with its ground state (15 atoms, 1 k-point, 1,801 empty bands, 150 eV screening cutoff): 1.8 min on 16 vCPUs (Intel Xeon).", "Our DFT code, DD-RSH-CAM single point (15 atoms, 3×3×3 k-mesh): 95 s on 16 vCPUs (Intel Xeon).", "Our DFT code, DD-RSH-CAM's screened stand-in single point with band energies (15 atoms, 3×3×3 k-mesh, bands at 4 k-points): 2.5 min on 16 vCPUs (Intel Xeon).", "Our DFT code, r²SCAN single point, 2 runs (15 atoms): 11 s (3×3×3 k-mesh) and 18 s (98 k-points) on 4 vCPUs (AMD EPYC).", "Our DFT code, r²SCAN single point with band energies, 2 runs (15 atoms, 3×3×3 k-mesh): 10 s (bands at 31 k-points) and 11 s (bands at 44 k-points) on 16 vCPUs (AMD EPYC).", "Our DFT code, r²SCAN single point with band energies (15 atoms, 3×3×3 k-mesh, bands at 7 k-points): 15 s on 4 vCPUs (AMD EPYC).", "Our DFT code, HSE06 single point with band energies (15 atoms, 3×3×3 k-mesh, bands at 4 k-points): 1.8 min on 16 vCPUs (AMD EPYC).", "Our DFT code, r²SCAN single point with band energies (15 atoms, 4×4×4 k-mesh, bands at 4 k-points): 9 s on 4 vCPUs (AMD EPYC).", "Our DFT code, r²SCAN DFPT Γ-point phonons, permittivity and Born charges with their ground state (15 atoms, 50 k-points, further k-points of its own for the field's response): 70 s on 16 vCPUs (Intel Xeon).", "pydefect, finite-size charge corrections, 14 runs: 2 to 4 s each on 4 vCPUs, summing to 36 s.", "Its runs, timed or not, include those on the perfect crystal, and the semilocal search for the defect's structures."]}}